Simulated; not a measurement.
{"subject": "Diffusion of one Pt adatom on one layer of pseudomorphic Ru on Pt(111)", "series": ["Adatoms on one layer of pseudomorphic Ru on Pt(111), in which the adatom changes", "Pt adatoms on Pt(111), with a pseudomorphic cap beneath them, in which the cap changes"], "substrate": "The cell has Pt₄₈Ru₁₆ and one adatom, in 11.08 × 11.08 Å at 60°, and is 22.3 Å high. It was cut from the fcc crystal (a = 3.918 Å in PBEsol), with close-packed rows along x, and its lowest 32 atoms are held. The added element's arrangement is a chosen model, begun on the sites that continue the metal's own stacking, and wasn't compared with others, such as mixed, clustered or misfitted ones. The clean slab was relaxed in each semilocal method, also from one random shake, which found nothing lower by over 0.02 eV. No other reconstruction was tried, whatever the real face does.", "method": {"PBEsol": "Plane-wave PAW in the DFT code, with a cutoff of 420 eV (the middle of a smooth one), 3 × 3 k-points centred on Γ, Gaussian smearing of 0.15 eV extrapolated to zero, and a dipole correction. Sites and saddles were run without spin, unless a test of each found a lower magnetic state. Each site and saddle is converged to 0.03 eV/Å on DFT's own forces, and each saddle's DFT curvature along its path is negative or nearly zero, unless a doubt says otherwise. Forces had an SCF tolerance of 1e-6 eV an atom, which is looser than the default. Each energy had the default, and the program's search for lower electronic states. In a magnetic slab that search keeps the order of the slab's moments.", "r²SCAN+rVV10": "Converged in the same way at its own lattice constant (+0.2%), with a cutoff of 570 eV. Its points began at PBEsol's, and it had no search of its own for other sites or paths.", "RPBE": "Converged in the same way at its own lattice constant (+1.9%), with a cutoff of 420 eV. Its points began at PBEsol's, and it had no search of its own for other sites or paths.", "search": "The learned potential PET-MAD-S v1.6.0 and then PET-OMAD-S v1.0.0, corrected to this case's 51 PBEsol points, proposed the structures. From 12 unlike places it found 4 sites and traced 5 paths between sites, and 5 exchanges with one surface atom, of which DFT followed the lowest if it came within about 0.6 eV of the hops. Every energy here is DFT's, but which sites a saddle joins, and the stability of each point in other directions, rest on that corrected potential. An exchange that DFT didn't follow can still end far below the adatom's lowest site.", "left_out": "The energies have no zero-point or thermal part, and no spin–orbit coupling. The cell is neutral, and the surface has no defects but those named."}, "known_errors": ["No measurement on a strained, capped, alloyed or partly covered metal was compared. Against 87 measured barriers on flat faces, mostly of metals, r²SCAN+rVV10's median error is 26% (0.08 eV), more often too high than too low, which misses our mark of 20%. Between cases that share an adatom or a substrate and differ by over 0.1 eV, it has the right order in 169 of 186 pairs, with a mean error of 47% of the mean difference. The measurements have errors too, and those of different laboratories sometimes differ severalfold. On the 67 that all three have, the median errors are 25% in r²SCAN+rVV10, 26% in PBEsol and 19% in RPBE.", "Against 26 measured adsorption energies of metal atoms, nearly all on metals, r²SCAN+rVV10's median error is 26% (0.53 eV; always guessing the measured median gives 15%), and it binds too strongly in 21. That misses our mark of 10%.", "A harder search from other starts, begun on another potential, was made for 24 random cases of this sort. It changed none of 31 barriers by over 0.03 eV, and 2 more had a value in only one of the searches. Rearranged structures are only met by chance, and it met one over 0.1 eV below the usual search's lowest in 1 of those cases. In one its lowest site was 1.6 eV (20%) higher.", "In 15 random cases on flat metals, two more layers with a finer k-mesh and more vacuum changed barriers by a mean of 0.01 eV (2% of their mean size) and at most 0.03 eV, and adsorption energies by a mean of 0.04 eV (1% or less of their mean size) and at most 0.14 eV. In 1 case the larger cell gave no barrier. In one more the two cells' lowest sites were unlike structures, 2.8 eV apart.", "In 11 random cases on flat metals, a wider cell changed barriers by a mean of 0.01 eV (3% of their mean size) and at most 0.07 eV, and adsorption energies by a mean of 0.04 eV (1% of their mean size) and at most 0.11 eV. In one more the two cells' lowest sites were unlike structures, 1.1 eV apart."], "meanings": "An adsorption energy is from the clean slab and the free atom, and is negative where the atom binds. A barrier for hopping is the highest saddle on the lowest route that was found from the adatom's lowest site to a copy of it, less that site's energy. A structure counts as rearranged, and not as a site, if an atom of the slab has left its place, or if the adatom lies over 2 Å below where it would touch the slab from above (by covalent radii).", "doubts": ["Some of these results are doubtful; see the notes after them."], "energies_eV": {"barrier for hopping, in the easiest direction": {"PBEsol": 0.52, "r²SCAN+rVV10": 0.49, "RPBE": 0.449}, "adsorption energy": {"PBEsol": -6.595, "r²SCAN+rVV10": -6.339, "RPBE": -5.384}}, "agreement_between_methods": ["The barrier for hopping spans 0.071 eV among these 3 methods, or 15% of their mean size.", "The adsorption energy spans 1.211 eV among these 3 methods, or 20% of their mean size.", "They agree on the sign of each energy that more than one of them gives."], "rates_per_second": {"about": "At 25, 100, 250 and 400 °C, for crossing one copy of that saddle from the site that its barrier counts from, by transition-state theory with no tunnelling or recrossing. Every method takes PBEsol's prefactors, which treat the adatom alone, on a held slab, as a quantum harmonic oscillator. The prefactors haven't been checked against measurements, and an error of 0.1 eV in a barrier changes a rate 49-fold at 25 °C and 5.6-fold at 400 °C.", "hopping, in the easiest direction": {"prefactor": "2.4e12, 2.4e12, 2.4e12, 2.4e12 (from vibrations of 2.8, 2.8 and 3.8 THz at the site, and 3.2 and 4.1 THz across the saddle)", "PBEsol": "3.9e3, 2.3e5, 2.3e7, 3.1e8", "r²SCAN+rVV10": "1.3e4, 5.8e5, 4.5e7, 5.1e8", "RPBE": "6.2e4, 2.1e6, 1.1e8, 1.0e9", "fastest_over_slowest": "16, 9.1, 4.8, 3.4"}}, "routes_in_PBEsol": {"barrier for hopping, in the easiest direction": "Routes of this height span the whole plane. On the corrected potential one of them has 2 moves, of 2.8 and 2.8 Å, and advances by (-5.5, 0.0) Å."}, "sites_and_saddles_in_PBEsol": {"lowest site": {"place": "an hcp hollow (above an atom of the second layer)", "nearest_neighbours_A": "3 Ru at 2.46", "height_over_the_clean_slab's_outermost_atom_A": 1.6, "most_displaced_atom_of_the_slab": "Ru, by 0.38 Å", "adatom's_Bader_charge_e": -0.35, "adatom's_Hirshfeld_moment_muB": 0.0, "change_in_the_work_function_eV": -0.16, "atoms_around_the_adatom_A": "Pt 0.00 0.00 0.00; Ru 1.67 0.96 -1.53; Ru 0.00 -1.93 -1.53; Ru -1.67 0.96 -1.53; Pt 0.00 0.00 -3.48; Ru -2.78 -1.61 -1.59; Ru 0.00 3.22 -1.59; Ru 2.79 -1.61 -1.59"}, "saddle of the hop": {"energy_over_the_lowest_site_eV": 0.52, "place": "a bridge", "nearest_neighbours_A": "2 Ru at 2.41, 1 Ru at 2.87", "height_over_the_clean_slab's_outermost_atom_A": 1.76, "most_displaced_atom_of_the_slab": "Ru, by 0.25 Å", "adatom's_Bader_charge_e": -0.36, "adatom's_Hirshfeld_moment_muB": 0.0, "change_in_the_work_function_eV": -0.21, "adatom's_rough_share_of_the_motion_along_the_path": 0.81, "atoms_around_the_adatom_A": "Pt 0.00 0.00 0.00; Ru -0.77 1.50 -1.73; Ru 0.91 -1.42 -1.73; Ru -2.00 -1.16 -1.70; Ru 2.31 1.33 -1.69; Pt 0.79 0.46 -3.70; Ru -0.60 -3.54 -1.75; Ru -3.37 1.26 -1.75; Ru 0.79 3.66 -1.77; Ru 3.57 -1.15 -1.77"}, "other site 1": {"energy_over_the_lowest_site_eV": 0.002, "place": "an hcp hollow (above an atom of the second layer)", "nearest_neighbours_A": "3 Ru at 2.46", "height_over_the_clean_slab's_outermost_atom_A": 1.6, "most_displaced_atom_of_the_slab": "Ru, by 0.27 Å", "adatom's_Bader_charge_e": -0.35, "adatom's_Hirshfeld_moment_muB": 0.0, "change_in_the_work_function_eV": -0.17, "atoms_around_the_adatom_A": "Pt 0.00 0.00 0.00; Ru 1.67 0.96 -1.53; Ru -1.67 0.96 -1.53; Ru 0.00 -1.93 -1.53; Pt 0.00 0.00 -3.48; Ru 0.00 3.22 -1.59; Ru 2.79 -1.61 -1.59; Ru -2.79 -1.61 -1.59"}, "other site 2": {"energy_over_the_lowest_site_eV": 0.072, "place": "an fcc hollow (above no atom of the second layer)", "nearest_neighbours_A": "3 Ru at 2.44", "height_over_the_clean_slab's_outermost_atom_A": 1.59, "most_displaced_atom_of_the_slab": "Ru, by 0.37 Å", "adatom's_Bader_charge_e": -0.37, "adatom's_Hirshfeld_moment_muB": 0.0, "change_in_the_work_function_eV": -0.17, "atoms_around_the_adatom_A": "Pt 0.00 0.00 0.00; Ru 0.00 1.94 -1.48; Ru 1.68 -0.97 -1.47; Ru -1.68 -0.97 -1.47; Ru 2.86 1.65 -1.57; Ru 0.00 -3.31 -1.57; Ru -2.87 1.65 -1.57; Pt -1.36 0.78 -3.55; Pt 1.36 0.78 -3.55; Pt 0.00 -1.57 -3.55"}}, "clean_surface": {"work_function_eV": {"PBEsol": 5.38, "r²SCAN+rVV10": 5.28, "RPBE": 5.05}, "top_layer's_d_band_centre_from_the_Fermi_level_eV": {"PBEsol": {"Ru": -1.43}}, "largest_Hirshfeld_moment_of_an_atom_muB": {"PBEsol": 0.0, "r²SCAN+rVV10": 1.09, "RPBE": 0.0}}, "free_atom": {"moment_muB": {"PBEsol": 2.0, "r²SCAN+rVV10": 2.0, "RPBE": 2.0}, "has_fractional_occupations_in": ["PBEsol"]}, "notes_on_the_results": {"doubts": ["For the lowest site, the program warned in r²SCAN+rVV10 that a lower magnetic order may exist.", "The clean slab is magnetic in r²SCAN+rVV10 (up to 1.09 μB on an atom), but not in PBEsol and RPBE. That magnetism may be an error of the functional, which its values then carry."]}, "run_times": ["r²SCAN+rVV10 relaxation of a bulk metal in the DFT code (1 atoms): 10 s on 8 vCPUs (AMD EPYC).", "r²SCAN+rVV10 relaxation of a clean slab (64 atoms): 2,249 s on 16 vCPUs (AMD EPYC).", "PBEsol relaxation of a bulk metal in the DFT code (1 atoms): 7 s on 8 vCPUs (AMD EPYC).", "PBEsol relaxation of a clean slab, 2 runs (64 atoms): 178 to 237 s each on 16 vCPUs (AMD EPYC).", "search for sites and paths on the learned potential PET-MAD-S v1.6.0 (65 atoms): 209 s on 8 vCPUs (Intel Xeon).", "PBEsol single points that steer the search in the DFT code, 10 runs (65 atoms): 104 to 444 s each on 16 vCPUs (Intel Xeon, Intel Xeon 6975P-C, Intel Xeon Platinum 8488C).", "search for sites and paths on the learned potential PET-OMAD-S v1.0.0, corrected to the DFT points so far, 5 runs (65 atoms): 245 to 428 s each on 8 vCPUs (AMD EPYC).", "PBEsol points that settle a minimum, and its search for lower states, in the DFT code, 4 runs (65 atoms): 297 to 860 s each on 16 vCPUs (AMD EPYC, AMD EPYC 9755, Intel Xeon).", "PBEsol points that settle a saddle, and its search for lower states, in the DFT code, 4 runs (65 atoms): 442 to 633 s each on 16 vCPUs (AMD EPYC, Intel Xeon, Intel Xeon 6975P-C).", "PBEsol single point of a clean slab, with the search for lower states, in the DFT code (64 atoms): 404 s on 16 vCPUs (Intel Xeon 6975P-C).", "PBEsol states of a free atom in the DFT code (1 atoms): 16 s on 8 vCPUs (AMD EPYC).", "PBEsol single points for the adatom's vibrations in the DFT code, 2 runs (65 atoms): 227 to 239 s each on 16 vCPUs (AMD EPYC 9755).", "r²SCAN+rVV10 single point of a clean slab, with the search for lower states, in the DFT code (64 atoms): 749 s on 16 vCPUs (AMD EPYC).", "r²SCAN+rVV10 states of a free atom in the DFT code (1 atoms): 323 s on 8 vCPUs (AMD EPYC).", "r²SCAN+rVV10 points that settle a minimum, and its search for lower states, in the DFT code, 2 runs (65 atoms): 3,310 to 3,840 s each on 16 vCPUs (AMD EPYC, Intel Xeon).", "r²SCAN+rVV10 points that settle a saddle, and its search for lower states, in the DFT code, 2 runs (65 atoms): 2,220 to 3,342 s each on 16 vCPUs (AMD EPYC, Intel Xeon).", "RPBE relaxation of a bulk metal in the DFT code (1 atoms): 8 s on 8 vCPUs (AMD EPYC).", "RPBE relaxation of a clean slab, 2 runs (64 atoms): 132 to 281 s each on 16 vCPUs (AMD EPYC).", "RPBE single point of a clean slab, with the search for lower states, in the DFT code (64 atoms): 289 s on 16 vCPUs (AMD EPYC).", "RPBE states of a free atom in the DFT code (1 atoms): 24 s on 8 vCPUs (AMD EPYC).", "RPBE points that settle a minimum, and its search for lower states, in the DFT code, 2 runs (65 atoms): 332 to 419 s each on 16 vCPUs (AMD EPYC).", "RPBE points that settle a saddle, and its search for lower states, in the DFT code, 2 runs (65 atoms): 478 to 694 s each on 16 vCPUs (AMD EPYC, Intel Xeon)."]}